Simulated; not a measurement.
{"property": "capture of carriers at a defect's level", "host": "α-Al₂O₃", "formula": "Al2O3", "space_group": "R-3c", "defect": "Ca on a site of Al next to an interstitial Cu", "symbol": "Ca_Al–Cu_i", "level": "(+3/+2)", "series": ["Capture at the levels of Ca_Al–Cu_i in α-Al₂O₃", "Capture at the (+3/+2) level of Ca_Al in α-Al₂O₃, alone and with a neighbouring defect", "Capture at the (+3/+2) level of Cu_i in α-Al₂O₃, alone and with a neighbouring defect"], "method": "Every value is calculated by DFT, and not measured, in our plane-wave PAW DFT code. Each is under its method's name: the screened hybrid HSE06; DD-r²SCAN, which is r²SCAN with a share of 1/ε∞ = 0.322 of unscreened exact exchange; the middle-range hybrid HISS; or plain r²SCAN, whose gap is too narrow. The cell has 190 sites, on r²SCAN's lattice, with one mean-value k-point and smooth cutoffs centred on 510 eV (HSE06 and HISS) and 540 eV (DD-r²SCAN and r²SCAN). Each charge's start came from a search of many sites, shapes and spins in r²SCAN and HSE06, on an earlier build. HSE06 relaxed those starts. To find two states that a downhill path joins, one charge's structure is then given the other charge and relaxed. Each method relaxed both states at those spins, and followed each along the line through the minima, with closed shells kept unpolarised. Lower electronic states were searched for at both minima's structures, and not at the other points. The points take a looser SCF tolerance than the default, which moved a test's energy by under 0.2 meV. Where the carrier leaves its orbital on the defect, the difference of the two curves is extended as a straight line. Levels have Kumagai and Oba's correction (Phys. Rev. B 89, 195205), and count from that method's own band edges. The ions beyond the cell are added, as a second vibration that a point charge displaces, to the relaxation energies, Huang–Rhys factors, light, barriers and cross-sections. Cross-sections follow Alkauskas, Yan and Van de Walle (Phys. Rev. B 90, 075202), on each method's anharmonic curves. All take HSE06's electron–phonon coupling with the bands within 26 meV of the edge, uncorrected for the cell's charge, and a point charge's Sommerfeld factor at HSE06's harmonic mean mass. That analysis is by our own code. There is no spin–orbit coupling, dispersion term, vibrational entropy or narrowing of the gap by vibrations.", "lab_check": {"result": "This kind missed most of the marks that were set before it was compared with measurements. Only its levels passed. The figures are HSE06's, mostly for Si, Ge and GaN, and no gate oxide or silicon nitride was checked.", "levels": "Passed in HSE06 and DD-r²SCAN, and missed in the other two. 55 of 57 were found, and missed by 0.13 eV on average (10% of the gap), and by up to 0.67. DD-r²SCAN's missed by 0.13, HISS's by 0.18 and r²SCAN's by 0.28. Differences within a host missed by 0.14 eV, which is 90% of their mean size, though those over 0.2 eV had the right sign in 93% of pairs. The only three in oxides (Ga₂O₃ and ZnO) were all about 0.4 eV too shallow (34 to 71% of their depth). HSE06's gaps of GaN and AlN are 8% too narrow, and the other hybrids' 5 to 16% too wide. Oxides' gaps may be further off.", "relaxation_energies": "Missed. 20 were too large by 0.17 eV on average (53% of the measured mean), as an offset and not a factor, and the other hybrids' were larger still. In GaN about 0.07 eV of that comes from how the measured ones are defined. Changes within a host were good to 28%, and those over 0.1 eV had the right sign in 96% of pairs. Ten phonon energies were 37% too low, largely as they leave out the ions beyond the cell.", "light": "Missed. All 16 energies were too low, by 0.45 eV on average (17%; DD-r²SCAN's missed by 12% and HISS's by 11%) and by up to 1.3 in ZnO, though changes over 0.2 eV within a host all had the right sign. Ten widths in GaN were within 11% on average, but their order was unreliable.", "cross_sections": "Missed badly. 30 of 44 got a value. The 16 that release under three times their relaxation energy were off by a median factor of 10, and by up to 10⁵. The other 14 were off by a median factor of about 6,000, and by up to 10¹⁰ or more, nearly all too low, as were all 7 at attractive centres.", "barriers": "Missed. The cross-sections' own had a value for only 11, which missed by 0.02 eV on average, or as much as their size. Of the 16 classical barriers on the curves, 8 were under 0.1 eV, and the rest were 0.12 to 2.3 eV. So a high barrier or a small cross-section here doesn't show that the real capture is slow."}, "known_error": "A random sample, of 69 levels of 25 defects, was repeated in HSE06 in a cell about twice as large, at one k-point. In gaps over 2 eV the levels moved by 0.3% of the gap on average, the relaxation energies by 1.5% of their mean and the barriers by 5% of theirs. In narrower gaps those were 1.3%, 7% and 27%, the last mostly in a few cases. Cross-sections typically moved under twofold, but at worst by over 10⁵ (in Ge). By the later, fuller set of those repeats, about one in nine distances between the minima, and one in seven Huang–Rhys factors, moved by 10% or more. Searching 26 crossings in all coordinates changed their barriers by about 20% of their mean, and lowered 5 by over 0.1 eV. In a small cell, VASP's HSE06 repeated 172 sums of the two relaxation energies to 0.3% of their mean in the wider gaps, and to 0.5% in the narrower. In one more it ended in another electronic state, and was 55% higher. A barrier that rests on an extended curve is rough. Searching 61 defects again, with three times the random moves, found a lower state at 7 of their 183 stable charges (4%).", "definitions": "Q is the mass-weighted distance along the straight line from the higher charge's minimum (x = 0) to the lower's (x = 1). A charge's relaxation energy is its energy at the other's structure above its own minimum. Its phonon energy is from the cell's curvature along Q about that minimum, and its Huang–Rhys factor counts the phonons in its relaxation. A barrier on the curves is the least classical energy at which the two states meet, with the carrier at its band's edge. Tunnelling or a crossing off the line can make a real activation energy far lower, and a repulsive centre's field adds to it. Marcus's is (released − λ)²/4λ, for the mean relaxation energy λ, where the two are within twofold. A capture is inverted if it releases more than the final charge's relaxation energy. Light's energies are vertical ones, between the level and that band's edge. They're given where they lie in the gap and both charges keep the carrier on the defect, and don't show that it glows. A width is at half height, for a Gaussian. It takes one vibration along the line for all those in the cell, and so is narrower than they would give wherever soft and stiff ones both take part. A cross-section is for direct capture by many phonons alone, into one final structure, and is the coefficient over √(3kT/m), with the density-of-states mass. It leaves out capture through excited or hydrogen-like states, other vibrations, Auger capture and light, so a real one can be far larger. The carrier is taken to be in its band, though many oxides trap holes by themselves. A host's atom between the sites, with an empty site beside it, has sometimes just swung aside by about 1 Å, with its bonds whole. A small v is a vacancy.", "notes_with_values_in_HSE06_unless_they_name_another_method": ["Some of these results are doubtful; see the notes after them."], "band_gap_eV": {"HSE06": 8.11, "DD-r²SCAN": 10.15, "HISS": 9.45, "r²SCAN": 7.15}, "level_above_valence_band_eV": {"HSE06": 0.26, "DD-r²SCAN": 1.2, "HISS": 0.66, "r²SCAN": -0.35}, "distance_between_the_minima_u½Å": {"HSE06": 1.77, "DD-r²SCAN": 1.89, "HISS": 1.85, "r²SCAN": 1.55}, "longest_move_of_an_atom_Å": {"HSE06": 0.18, "DD-r²SCAN": 0.19, "HISS": 0.19, "r²SCAN": 0.15}, "part_of_each_relaxation_energy_from_ions_beyond_the_cell_eV": 0.39, "states": [{"charge": 3, "net_spin_μB": 1, "structure_in_HSE06": "One Ca lies 0.34 Å from a 6-fold site of Al, with 6 O at 2.07 to 2.39 Å. One Cu lies between the sites, with 6 O at 1.88 to 1.93 Å and 2 Al at 2.27 to 2.30 Å. Those two atoms are 3.95 Å apart.", "relaxation_is_a_rough_one_from_an_extended_curve_in": "HSE06 and r²SCAN", "relaxation_energy_eV": {"HSE06": 1.26, "DD-r²SCAN": 1.49, "HISS": 1.48, "r²SCAN": 0.83}, "phonon_energy_meV": {"HSE06": 52, "DD-r²SCAN": 54, "HISS": 55, "r²SCAN": 43}, "Huang_Rhys_factor": {"HSE06": 20.0, "DD-r²SCAN": 24.0, "HISS": 24.0, "r²SCAN": 14.0}}, {"charge": 2, "net_spin_μB": 2, "structure_in_HSE06": "One Ca lies on a 6-fold site of Al, with 6 O at 2.05 to 2.33 Å. One Cu lies between the sites, with 6 O at 1.87 to 1.92 Å and 2 Al at 2.27 to 2.30 Å. Those two atoms are 3.88 Å apart.", "relaxation_energy_eV": {"HSE06": 1.71, "DD-r²SCAN": 1.93, "HISS": 1.94, "r²SCAN": 1.24}, "phonon_energy_meV": {"HSE06": 61, "DD-r²SCAN": 61, "HISS": 62, "r²SCAN": 59}, "Huang_Rhys_factor": {"HSE06": 25.0, "DD-r²SCAN": 29.0, "HISS": 28.0, "r²SCAN": 18.0}}], "electron_capture": {"reaction": "Ca_Al–Cu_i(+3) + e⁻ → Ca_Al–Cu_i(+2)", "centre": "attractive", "energy_released_eV": {"HSE06": 7.86, "DD-r²SCAN": 8.95, "HISS": 8.78, "r²SCAN": 7.5}, "barrier_rests_on_an_extended_curve_in": "HSE06, DD-r²SCAN, HISS and r²SCAN", "barrier_on_the_curves_eV": {"HSE06": "over 2.5", "DD-r²SCAN": "over 2.5", "HISS": "over 2.5", "r²SCAN": "over 2.5"}, "Marcus's_barrier_eV": {"HSE06": "over 2.5", "DD-r²SCAN": "over 2.5", "HISS": "over 2.5", "r²SCAN": "over 2.5"}, "emitted_light_eV": {"HSE06": 6.14, "DD-r²SCAN": 7.02, "HISS": 6.85, "r²SCAN": 6.26}, "its_width_at_0_K_eV": {"HSE06": 0.82, "DD-r²SCAN": 0.89, "HISS": 0.9, "r²SCAN": 0.68}, "doubts_on_the_cross_section": "In HSE06 the capture releases over three times its relaxation energy, where one vibration gives far too little, and other routes usually take over. An attractive centre often captures much faster through its hydrogen-like states.", "direct_multiphonon_cross_section_at_300_K_cm²": {"HSE06": "under 1e-24", "DD-r²SCAN": "under 1e-24", "HISS": "under 1e-24", "r²SCAN": "under 1e-24"}, "in_HSE06": {"coupling_eV_per_u½Å": 0.02, "coupling_taken_at": "Ca_Al–Cu_i(+3)", "Sommerfeld_factor_at_300_K": 30.0}}, "hole_capture": {"reaction": "Ca_Al–Cu_i(+2) + h⁺ → Ca_Al–Cu_i(+3)", "centre": "repulsive", "energy_released_eV": {"HSE06": 0.26, "DD-r²SCAN": 1.2, "HISS": 0.66, "r²SCAN": -0.35}, "barrier_on_the_curves_eV": {"DD-r²SCAN": 0.02}, "Marcus's_barrier_eV": {"HSE06": 0.25, "DD-r²SCAN": 0.04, "HISS": 0.16, "r²SCAN": 0.46}, "absorbed_light_that_frees_the_carrier_eV": {"HSE06": 1.97, "DD-r²SCAN": 3.13, "HISS": 2.6, "r²SCAN": 0.89}, "doubts_on_the_cross_section": "A point charge overstates the repulsion of so heavy or weakly screened a carrier.", "direct_multiphonon_cross_section_at_300_K_cm²": {"HSE06": 4e-24, "DD-r²SCAN": 1e-20, "HISS": 1.8e-22, "r²SCAN": "under 1e-24"}, "its_range_among_the_hybrids_in_decades": 3.4, "in_HSE06": {"coupling_eV_per_u½Å": 0.019, "coupling_taken_at": "Ca_Al–Cu_i(+3)", "Sommerfeld_factor_at_300_K": 5.9e-06, "coefficient_at_300_K_cm³_per_s": 3.2e-17, "cross_section_cm²": {"150 K": "under 1e-24", "450 K": 1.3e-22}, "its_activation_energy_near_300_K_eV": 0.23}}, "agreement_between_methods": {"the_level_lies": {"in the gap's lower half": "HSE06, DD-r²SCAN and HISS", "outside the gap": "r²SCAN"}, "the_lower_barrier_on_the_curves_is": {"the hole's": "HSE06, DD-r²SCAN, HISS and r²SCAN"}, "the_electron's_capture_is": {"inverted": "HSE06, DD-r²SCAN, HISS and r²SCAN"}, "the_hole's_capture_is": {"not inverted": "HSE06, DD-r²SCAN, HISS and r²SCAN"}, "range_of_λ_among_the_hybrids_as_percent_of_its_mean": 14}, "atoms_in_HSE06": {"orbital_that_takes_the_carrier": "By Löwdin's projections at x = 0.5 and one k-point, which can make like atoms differ, it has 42% on O9 (mostly p) and 36% on O13 (mostly p), and 7% on the half of the atoms that is furthest from the defect.", "bonds_and_near_distances_that_change_most_Å_from_+3_to_+2": ["O9–O13 2.11 → 2.35", "Al3–O13 2.177 → 2.014", "Al5–O13 1.943 → 1.798", "Al3–O12 1.802 → 1.891", "Al2–O9 1.871 → 1.788", "Al4–O15 1.893 → 1.976", "O9–Ca1 2.126 → 2.053"], "columns": "atom | place at x = 0, in Å from the defect's middle | move to x = 1, in Å | moments at x = 0 and 1, in μB | Bader charges likewise", "nearest_atoms": ["Ca1 | -1.22 0.74 1.37 | 0.04 -0.07 -0.04 | -0.02 0.01 | 1.56 1.54", "Cu1 | 1.22 -0.74 -1.37 | 0.00 0.00 -0.01 | 1.02 1.02 | 1.36 1.36", "O1 | -0.33 -0.72 -0.30 | 0.01 -0.02 -0.02 | 0.17 0.17 | -1.48 -1.48", "O2 | 0.46 0.65 -2.45 | 0.00 0.00 -0.01 | 0.15 0.15 | -1.54 -1.54", "O3 | 2.05 0.61 -0.29 | 0.00 0.00 0.00 | 0.14 0.14 | -1.55 -1.55", "O4 | 0.40 -2.09 -2.46 | 0.00 0.00 -0.01 | 0.14 0.15 | -1.55 -1.55", "O5 | 1.98 -2.13 -0.29 | 0.00 0.00 0.00 | 0.14 0.14 | -1.55 -1.56", "O6 | 2.81 -0.78 -2.46 | -0.01 0.01 0.00 | 0.12 0.12 | -1.57 -1.57", "O7 | -2.23 -0.98 1.93 | -0.02 -0.02 0.01 | 0.00 0.00 | -1.67 -1.67", "O8 | 0.74 0.48 2.06 | 0.03 0.00 0.00 | 0.00 0.00 | -1.68 -1.68", "O9 | -2.07 2.60 1.95 | 0.02 -0.18 -0.01 | -0.41 0.00 | -1.33 -1.67", "Al1 | 1.21 -0.73 -3.64 | 0.00 0.01 0.00 | 0.00 0.00 | 2.58 2.58", "O10 | -2.70 0.60 -0.35 | -0.01 -0.02 -0.01 | 0.00 0.00 | -1.69 -1.69", "O11 | -0.44 1.97 -0.39 | 0.00 0.00 -0.01 | 0.00 0.00 | -1.69 -1.69", "O12 | -0.25 1.98 4.03 | 0.00 0.03 0.00 | 0.00 0.00 | -1.72 -1.72", "Al2 | -3.66 2.07 2.80 | 0.06 -0.02 -0.04 | -0.01 0.00 | 2.59 2.59", "Al3 | -1.13 3.39 3.34 | -0.07 0.04 -0.12 | -0.01 0.00 | 2.58 2.59", "O13 | -1.94 4.70 1.80 | 0.05 0.07 0.07 | -0.45 0.00 | -1.32 -1.72", "O14 | -4.36 -2.03 1.88 | -0.01 -0.01 0.00 | 0.00 0.00 | -1.72 -1.72", "Al4 | -3.62 4.75 0.99 | 0.08 0.01 0.06 | -0.01 0.00 | 2.59 2.59", "O15 | -5.03 4.76 -0.27 | 0.02 0.01 0.01 | 0.00 0.00 | -1.72 -1.72", "Al5 | -1.12 6.17 2.78 | -0.01 -0.01 -0.05 | -0.02 0.00 | 2.59 2.59"]}, "curves_in_HSE06": {"columns": "x | Q in u½Å | the cell's energy in eV above its own minimum, of Ca_Al–Cu_i(+3) | of Ca_Al–Cu_i(+2). Brackets mark a point that the curve leaves out, as one charge's electrons are changing their state there or before it, and a dash one that wasn't obtained.", "points": ["-1.52 | -2.70 | 2.572 | (4.227)", "-1.13 | -2.00 | 1.408 | (3.031)", "-0.75 | -1.33 | 0.608 | (2.241)", "-0.38 | -0.67 | 0.151 | (1.792)", "0.00 | 0.00 | 0.000 | 1.320", "0.25 | 0.44 | 0.062 | 0.754", "0.50 | 0.88 | 0.239 | 0.338", "0.75 | 1.33 | 0.501 | 0.085", "1.00 | 1.77 | (0.717) | 0.000", "1.32 | 2.34 | (0.901) | 0.144", "1.65 | 2.92 | – | 0.607", "1.98 | 3.51 | – | 1.408", "2.33 | 4.12 | – | 2.611"]}, "host_crystal": {"primitive_cell_Å": ["-4.7596 0.0000 0.0000", "2.3798 -4.1219 0.0000", "-2.3798 1.3740 4.3321"], "supercell_matrix": [[-2, -3, -1], [0, 2, -1], [3, 0, -1]], "nearest_image_Å": 12.7, "means_over_directions_in_r²SCAN": {"optical_permittivity": 3.1, "static_permittivity": 10.1, "mean_longitudinal_optical_phonon_meV": 108}, "masses_of_one_band_and_valley_in_HSE06": {"electron": {"density_of_states": 0.38, "harmonic_mean": 0.38}, "hole": {"density_of_states": 2.1, "harmonic_mean": 0.9}}}, "notes_on_the_results": {"notes_with_values_in_HSE06_unless_they_name_another_method": ["In the search for starts Ca_Al–Cu_i(+3) had another spin within 0.1 eV, so its spin is undecided.", "Ca_Al–Cu_i(+3) has opposed moments, and may be a broken-symmetry stand-in for its true spin state.", "In HSE06, DD-r²SCAN and HISS the charge correction of Ca_Al–Cu_i(+3) is large or fits poorly, so the level is less sure.", "In HSE06, DD-r²SCAN, HISS and r²SCAN Ca_Al–Cu_i(+2) changes its electronic state on the way to the conduction band, probably as its remaining hole hops to the carrier's atom. Its curve is extended from before that change.", "In r²SCAN the level lies outside the gap, so one of the two charges would give up its carrier to a band."]}, "run_times": ["HSE06 relaxation and search for lower electronic states in our DFT code, 3 runs (191 atoms): 25 to 33 s each on one H100.", "HSE06 in our DFT code: both charges' relaxations, the points of both curves, and the searches for lower electronic states (191 atoms): 210 s on one H100.", "HSE06 relaxation of the perfect supercell, and band edges in the primitive cell, in our DFT code (190 atoms): 22 s on one H200.", "HSE06 electron–phonon couplings with the band edges in our DFT code (191 atoms): 143 s on one H100.", "DD-r²SCAN in our DFT code: both charges' relaxations, the points of both curves, and the searches for lower electronic states (191 atoms): 331 s on one H100.", "DD-r²SCAN relaxation of the perfect supercell, and band edges in the primitive cell, in our DFT code (190 atoms): 14 s on one H200.", "HISS in our DFT code: both charges' relaxations, the points of both curves, and the searches for lower electronic states (191 atoms): 294 s on one H100.", "HISS relaxation of the perfect supercell, and band edges in the primitive cell, in our DFT code (190 atoms): 28 s on one H200.", "r²SCAN in our DFT code: both charges' relaxations, the points of both curves, and the searches for lower electronic states (191 atoms): 767 s on 32 vCPUs (Intel Xeon 6975P-C).", "r²SCAN relaxation of the perfect supercell, and band edges in the primitive cell, in our DFT code (190 atoms): 12 s on 32 vCPUs (AMD EPYC)."]}